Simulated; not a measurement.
{"formula": "Sc2H2Br3Cl", "space_group": "P3m1", "property": "band gap", "method": {"name": "HSE06, without phonons or spin–orbit coupling, but for the values that name the coupling", "program": "dft", "known_error": "In our tests on 150 semiconductors to which it gave 1 to 4 eV, HSE06 missed the measured gap by 0.3 eV on average, and was up to about 1 eV too narrow in ionic ones."}, "notes": ["HSE06's band edges were sought on its k-mesh, at points where the ground state's bands lie at or near their edges, and where its own levels pointed to a narrower gap. So a place that symmetry doesn't fix is usually taken from those bands, and is only rough.", "Coordinates of k are in the reciprocal axes of the conventional cell."], "structure": {"cell": {"a": 3.557, "c": 13.596}, "sites": [["Sc", "1a", 0, 0, 0], ["Sc", "1a", 0, 0, 0.4884], ["H", "1b", "1/3", "2/3", 0.4906], ["H", "1c", "2/3", "1/3", 0.9998], ["Br", "1b", "1/3", "2/3", 0.1354], ["Br", "1b", "1/3", "2/3", 0.8642], ["Br", "1c", "2/3", "1/3", 0.6248], ["Cl", "1c", "2/3", "1/3", 0.3663]], "relaxed_in": "r²SCAN+rVV10", "starting_structure": "a calculated one from the Open Quantum Materials Database"}, "values": {"band_gap_eV": 3.67, "gap_type": "indirect", "valence_top_at": "Γ", "conduction_bottom_at": "near k = (0.11, 0.11, 0)", "least_direct_gap_eV": 3.73, "least_direct_gap_at": "Γ", "band_gap_with_spin_orbit_eV": 3.63}, "ground_state": {"method": "r²SCAN+rVV10", "program": "dft", "energy_above_hull_meV_per_atom": 3, "band_gap_eV": 2.95, "magnetic_order": "none"}, "notes_on_the_results": {"notes": ["The gap with spin–orbit coupling is HSE06's, less the 0.04 eV that the coupling takes from the gap in r²SCAN on this structure."]}, "run_times": {"this_property": ["HSE06 single point with band energies (8 atoms, 98 k-points, bands at 3 k-points): 23 s on 16 vCPUs (Intel Xeon).", "r²SCAN single point, 2 runs (8 atoms): 7 s (98 k-points) and 21 s (324 k-points) on 4 vCPUs (Intel Xeon).", "r²SCAN single point with band energies, 2 runs (8 atoms, 98 k-points): 8 s (bands at 69 k-points) and 9 s (bands at 19 k-points) on 4 vCPUs (Intel Xeon).", "r²SCAN+SOC single point with band energies (8 atoms, 98 k-points, with a search for the band edges over many further k-points): 16 s on 16 vCPUs (Intel Xeon).", "Together these used 13 vCPU-minutes.", "Of these, the runs added for a study of the band edges with spin–orbit coupling (methods run: r²SCAN, r²SCAN+SOC) used 7.3 vCPU-minutes.", "A calculation may also rest on runs that weren't added for it."]}}